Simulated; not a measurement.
{"formula": "Ta2V2AuC3", "space_group": "P6_3/mmc", "property": "Mössbauer parameters", "of": {"nucleus": "197Au"}, "method": {"name": "r²SCAN", "program": "dft", "known_error": "Those of linear gold(I) were 11 to 38% too small, and those of square-planar gold(III) up to 1.9 mm/s off, most of all where the measured one is near zero. These runs use the DFT code's usual PAW data, as the ground state did."}, "notes": ["The hyperfine field rests on the calculated magnetic order, leaves out its orbital and dipolar parts, which can be as large, and isn't given as a value. It has hardly been tested at this nucleus, and may be several times off.", "Spin–orbit coupling is left out, which can move the gradients at and beside Ta and Au. In our tests it moved some heavy elements' by next to nothing, and Bi's in Bi₂Se₃ by over half.", "The gradients are those of the magnetic state, whose order, uneven filling of the orbitals or slight distortion can give a site a gradient or an asymmetry that the structure's symmetry forbids.", "The line was fitted to shifts from −1.47 to +2.45 mm/s, so one outside that range may be further off.", "The remaining notes are on the crystal's structure and ground state.", "r²SCAN can give a metal moments that are too large, or that the real one lacks, and can choose the wrong order."], "caution": "The crystal's structure or ground state is in some doubt; see the notes after the results.", "structure": {"cell": {"a": 3.062, "c": 23.515}, "sites": [["Ta", "4f", "1/3", "2/3", 0.0572], ["V", "4e", 0, 0, 0.1564], ["Au", "2c", "1/3", "2/3", 0.25], ["C", "2a", 0, 0, 0], ["C", "4f", "1/3", "2/3", 0.6139]], "relaxed_in": "r²SCAN", "starting_structure": "a calculated one, made by putting other elements into a structure from the Materials Project or the Crystallography Open Database and relaxing it with the learned potential PET-OMat"}, "values": {"sites": {"Au": {"isomer_shift_mm_per_s": null, "quadrupole_splitting_mm_per_s": -2.46, "Vzz_1e21_V_per_m2": -23.1, "asymmetry": 0.06, "Vzz_axis": "along c", "contact_hyperfine_field_T": null}}}, "ground_state": {"method": "r²SCAN", "program": "dft", "energy_above_hull_meV_per_atom": 40, "magnetic_order": "antiferromagnetic", "kind_of_order_is_decided_in_this_method": false}, "notes_on_the_results": {"notes": ["The parameters are for atoms at rest. Velocities are for the γ ray of 77.3 keV. The splitting has the sign of eQVzz, for the ground level's tabulated quadrupole moment Q of +547 mb (Stone, IAEA, INDC(NDS)-0833, 2021).", "At Au the isomer shift comes out as +3.31 mm/s.", "At Au the calculation gives a contact hyperfine field of size 54.3 T.", "By Löwdin's projections in the DFT code, Au's d orbitals hold 9.64 electrons, and dxy + dx²−y² − (dxz + dyz)/2 − dz² is +0.05, with z along the axis of Vzz. These counts move charge from anions to cations, so they compare only between sites with like neighbours, and to about 0.03 electron. A positive imbalance makes Vzz more positive, but uneven p orbitals, which aren't counted, often outweigh it.", "The isomer shift is against a source in Pt, from the density at the nucleus by a straight line that is fitted to the measured shifts of 12 sites. It misses those by nearly a fifth of their range, so the shift isn't given as a value.", "The remaining notes are on the crystal's structure and ground state.", "The magnetic order is undecided, since the lowest states are too close to rank with confidence."]}, "run_times": {"this_property": ["r²SCAN single point with electric field gradients (32 atoms, 280 k-points, spin-polarised): 75 s on 16 vCPUs (Intel Xeon).", "r²SCAN single point with electric field gradients on a coarser k-mesh as a check (32 atoms, 128 k-points, spin-polarised): 1.9 min on 16 vCPUs (Intel Xeon).", "r²SCAN single point (32 atoms, 384 k-points, spin-polarised): 2.2 min on 16 vCPUs (AMD EPYC).", "Together these used 85 vCPU-minutes."]}}